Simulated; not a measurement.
{"formula": "Zr2ON2", "space_group": "P1", "property": "vacancy", "of": {"defect": "Zr vacancy", "site": ["Zr", "1a", 0.0034, 0.5009, 0.4927], "charge": 0}, "method": {"name": "r²SCAN supercell, relaxed in a fixed cell", "program": "dft", "known_error": "In 25 pure metals the vacancy's energy was 0.3 eV from the measured one on average and up to 1.1 eV off, and five vacancies other than O's in compounds with a gap were 0.2 to 1.1 eV too low; no alloy or metallic compound was checked, and of magnetic compounds only two oxides, whose O vacancies were 0.3 and 0.9 eV too high."}, "notes": ["It is in a supercell of 80 atoms that repeats every 10.1 Å.", "In the compound the chemical potential of Zr is at most its element's, and wherever it is lower, the vacancy costs less by as much.", "Only the neutral defect was calculated, though in a crystal with a gap a charged one may cost less.", "An element's sites are numbered in the order in which the structure lists them.", "The remaining notes are on the crystal's structure and ground state.", "The gap in r²SCAN is typically 20 to 30% too narrow, by our tests."], "caution": "Some of these results are doubtful; see the notes after them.", "structure": {"cell": {"a": 8.772, "b": 8.777, "c": 8.796, "alpha": 109.43, "beta": 109.42, "gamma": 109.43}, "sites": [["Zr", "1a", 0, 0, 0], ["Zr", "1a", 0.0034, 0.5009, 0.4927], ["Zr", "1a", 0.0417, 0.7843, 0.3204], ["Zr", "1a", 0.2204, 0.7494, 0.0427], ["Zr", "1a", 0.2468, 0.0384, 0.7793], ["Zr", "1a", 0.255, 0.5306, 0.274], ["Zr", "1a", 0.2833, 0.3145, 0.5337], ["Zr", "1a", 0.4686, 0.2919, 0.2493], ["Zr", "1a", 0.5011, 0.0689, 0.5691], ["Zr", "1a", 0.5083, 0.5642, 0.0707], ["Zr", "1a", 0.5472, 0.7828, 0.8189], ["Zr", "1a", 0.7258, 0.2554, 0.0321], ["Zr", "1a", 0.7561, 0.5425, 0.7958], ["Zr", "1a", 0.7682, 0.0334, 0.2855], ["Zr", "1a", 0.7939, 0.8163, 0.5347], ["Zr", "1a", 0.9738, 0.2852, 0.7532], ["O", "1a", 0.2691, 0.9977, 0.0209], ["O", "1a", 0.2881, 0.5862, 0.5601], ["O", "1a", 0.4779, 0.9811, 0.7651], ["O", "1a", 0.4828, 0.814, 0.0487], ["O", "1a", 0.5336, 0.2929, 0.51], ["O", "1a", 0.7093, 0.0237, 0.5082], ["O", "1a", 0.7205, 0.2746, 0.3046], ["O", "1a", 0.9924, 0.5461, 0.7497], ["N", "1a", 0.0186, 0.7618, 0.5628], ["N", "1a", 0.0258, 0.2645, 0.5219], ["N", "1a", 0.0286, 0.0806, 0.7959], ["N", "1a", 0.2144, 0.2612, 0.255], ["N", "1a", 0.222, 0.4937, 0.0114], ["N", "1a", 0.2513, 0.0718, 0.5507], ["N", "1a", 0.3071, 0.8094, 0.3191], ["N", "1a", 0.4964, 0.303, 0.0142], ["N", "1a", 0.5145, 0.5245, 0.8152], ["N", "1a", 0.528, 0.5654, 0.3303], ["N", "1a", 0.7394, 0.7598, 0.7379], ["N", "1a", 0.7636, 0.3014, 0.8239], ["N", "1a", 0.7889, 0.7995, 0.2727], ["N", "1a", 0.7944, 0.0447, 0.0563], ["N", "1a", 0.9824, 0.4986, 0.2432], ["N", "1a", 0.984, 0.7709, 0.0531]], "relaxed_in": "r²SCAN", "starting_structure": "a calculated one from the Materials Project"}, "values": {"formation_energy_with_its_atom_put_in_its_element_eV": 9.42, "the_same_with_no_atom_moved_eV": 13.87, "element_as": "ω-Zr (space group P6/mmm, lower in r²SCAN than its usual form)", "change_of_net_moment_muB": 2.0}, "ground_state": {"method": "r²SCAN", "program": "dft", "energy_above_hull_meV_per_atom": 0, "magnetic_order": "none"}, "notes_on_the_results": {"notes": ["Those differ slightly, which adds to the error of any difference between the runs, and can by itself fail a check.", "Of the sites that DFT relaxed, the cheapest is Zr2. In the unrelaxed cell, electrons or holes crowd the bands, for which our own rough estimate has taken 0.10 eV off. Without such corrections, relaxing gains 4.55 eV.", "Relaxing moves the nearest atoms: 3 N by between 0.52 Å inwards and 0.14 Å outwards; 3 O by 0.16 to 0.49 Å outwards. The distances that shorten by 0.4 Å or more, to under 3.6 Å, are 1 N–N from 2.82 to 1.25 Å, 2 N–Zr from 4.30 to 3.44 Å and 1 N–N from 3.57 to 3.07 Å.", "The crystal's gap in r²SCAN is 2.09 eV, and the vacancy leaves 1.0 electrons in it, about 0.4 eV above the valence band, and 1.0 electrons in it, about 0.8 eV above the valence band, and 1.0 empty states in it, about 1.6 eV above the valence band.", "A learned potential (PET-OMat) gave DFT its first guesses. It also pushed the atoms around this vacancy to look for other minima, and the lowest that it reached in that way led DFT to a higher form. 30 further starting structures for DFT, on three of the sites, had a new bond or two between the vacancy's anions, or one anion moved into the empty site. One of the first kind gave the lowest form, though those anions moved apart again. Such a starting structure might lower another site too. Also relaxed: Zr2 from a pushed guess, 0.05 eV higher (its largest move is N's 1.06 Å, its shortest new contact is N–N at 1.23 Å and its highest filled level lies about 0.7 eV above the valence band); Zr15 from a pushed guess, 0.20 eV higher (its largest move is N's 0.94 Å, its shortest new contact is N–N at 1.23 Å and its highest filled level lies about 1.2 eV above the valence band); Zr11 from a pushed guess, 0.21 eV higher (its largest move is N's 1.32 Å, its shortest new contact is N–N at 1.26 Å and its highest filled level lies about 0.9 eV above the valence band); Zr14 from a pushed guess, 0.21 eV higher; Zr11 from a starting structure with an anion in the empty site, 0.30 eV higher; Zr8 from a pushed guess, 0.31 eV higher; Zr9 from a pushed guess, 0.36 eV higher; Zr13 from a pushed guess, 0.39 eV higher; Zr4 from a pushed guess, 0.43 eV higher; Zr11 from a starting structure with bonded anions, 0.46 eV higher; Zr5 from a pushed guess, 0.81 eV higher; Zr14 from the undistorted crystal, 0.84 eV higher; and 32 more. Further sites were relaxed only with that potential, which puts Zr3 higher, though it can misrank them, but can't rule out Zr7, Zr10, Zr1 and 2 more."]}, "run_times": {"this_property": ["The learned potential PET-OMat, relaxations of a supercell with a vacancy (79 atoms, 16 defect positions): 4.9 min on 16 vCPUs (AMD EPYC).", "r²SCAN relaxation in a fixed cell, 85 runs (8 k-points): from 34 s (79 atoms, 9 steps) to 3.3 min (79 atoms, spin-polarised, 16 steps) on 16 vCPUs (AMD EPYC), summing to 2.0 h.", "r²SCAN single point, 141 runs: from 11 s (40 atoms, 16 k-points) to 1.8 min (79 atoms, 16 k-points, spin-polarised) on 16 vCPUs (AMD EPYC), summing to 1.9 h.", "r²SCAN single point, 3 runs (79 atoms, 8 k-points, spin-polarised): 2.5 to 3.9 min each on 16 vCPUs (AMD EPYC), summing to 10 min.", "Together these used 66 vCPU-hours.", "Its runs, timed or not, include those on the perfect crystal, but not any shared ones behind its element's energy."]}}